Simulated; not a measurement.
{"material": "amorphous HfSiO₄ on SiGe", "family": "amorphous insulators on silicon, germanium and other cubic channels", "design": {"channel": "SiGe", "host": "Si", "guest": "Hf", "share": 0.5, "nitrogen": 0}, "what": "one periodic stack of amorphous HfSiO₄ and SiGe(001), with two interfaces", "formula": "Hf21Ge44O100Si65", "method": "A stack is periodic, with two abrupt interfaces on SiGe(001), and has no native oxide, interlayer, hydrogen or fixed charge. The insulator has just enough extra anions to take the electrons of the faces' cut bonds. The channel is an unstrained, ordered cell of eight atoms, and not a random alloy. The insulator was melted and quenched between the faces by the learned potential PET-MAD, with every mass set to 25 u, under restraints that keep the channel whole, its back bonds free of anions, the anions apart and the film unpolarised. Then r²SCAN relaxed it for up to about eight steps at one k-point, with the channel's inner planes held, and lined up the two sides by the potentials at their atoms. The insulator's edges are medians over 6 cells of the glass alone, which PET-MAD quenched and r²SCAN relaxed. They are from PBE0 with 1/ε∞ of exact exchange, in one snapshot of PET-MAD's zero-point and 300 K vibrations. The channel's edges are HSE06's at r²SCAN's lattice, with the valence edge raised as spin–orbit coupling raises r²SCAN's. The code is our DFT code, but for the channel's lattice and spin–orbit shift and the glass's ε∞, which are VASP's.", "check_against_measurements": {"summary": "This method failed its check, against internal photoemission from one group on 12 channels and photoemission from seven groups on silicon. Between channels, a change in the insulator's conduction edge over the channel's valence edge was 0.68 eV off (root mean square), where 0.5 was allowed and predicting no change gives 0.70. A change of insulator was 0.69 eV off for electrons, against 0.64, and 0.87 for holes, against 0.92. Without silica, both were about twice as far off as predicting no change. Against internal photoemission, the conduction edges of insulators other than silica lay 0.5 eV too low on silicon, on average, and 0.5 eV too high on germanium. Barriers for holes were 0.7 eV too high on average, and Al₂O₃'s and HfO₂'s on silicon 0.9 to 2.3 eV too high. Nine of the alloy channels weren't compared, SiGe among them. The channel's gap, which the barrier for electrons subtracts, is unchecked, as are the density, the permittivity and the bonds.", "properties": {}}, "caveats": ["The potential feels no long-range field, and it sets where the ions near the interface end up, and so the interface's dipole. Melting eight pairs again in r²SCAN moved their mean barriers by up to 0.7 eV, and the standard errors leave that out.", "A stack has a gap if r²SCAN gives it over 0.3 eV at its one k-point. The others are averaged in, and the mean is unsound if they are the majority.", "By our own rule, a cell is partly crystallised if its cations' strongest Bragg peak is over half a perfect crystal's. Glassy ones have 0.15 to 0.4 of it, and some lie between.", "The hybrid's gaps of these glasses can miss those of real films by about 2 eV either way. Silica's is 9.9 eV against a measured 8.9 (Afanas'ev and Stesmans, 2000)."], "this_stack": {"electron_barrier_ev": 3.311, "hole_barrier_ev": 3.369, "r2scan_gap_at_one_k_point_ev": 0.189}, "mean_of_all_stacks": {"electron_barrier_ev": 2.623, "hole_barrier_ev": 4.057, "percent_with_a_gap": 90.0}, "partly_crystallised": false, "strongest_bragg_peak_of_the_cations": 0.225, "mean_atom_of_the_channel_faces": {"bonds_to_insulator_anions": 2.0, "bonds_to_insulator_cations": 0.0, "bonds_along_the_face": 0.0, "share_with_under_four_bonds": 0.062}, "largest_force_left_ev_angstrom": 0.108, "quench_ps": 13.8, "structure_from_learned_potential": {"lattice_angstrom": [[11.106, 0.0, 0.0], [0.0, 11.106, 0.0], [0.0, 0.0, 34.039]], "sites_fractional": [["Si", 0.0021, 0.0042, 0.3967], ["Ge", 0.2024, 0.2096, 0.4057], ["Si", 0.0179, 0.5051, 0.4005], ["Ge", 0.2328, 0.7374, 0.4059], ["Si", 0.5393, 0.044, 0.417], ["Ge", 0.7582, 0.2593, 0.408], ["Si", 0.4997, 0.4906, 0.4156], ["Ge", 0.8029, 0.7965, 0.4069], ["Si", 0.1201, 0.3643, 0.3626], ["Ge", 0.382, 0.1225, 0.3723], ["Si", 0.1262, 0.8748, 0.3621], ["Ge", 0.3908, 0.6237, 0.3712], ["Si", 0.6196, 0.3811, 0.3687], ["Ge", 0.8756, 0.1341, 0.3621], ["Si", 0.6256, 0.8864, 0.3737], ["Ge", 0.881, 0.6303, 0.3653], ["Si", 0.0014, 0.2494, 0.3224], ["Ge", 0.2563, 0.0039, 0.3266], ["Si", 0.0048, 0.7488, 0.3238], ["Ge", 0.2539, 0.5022, 0.3278], ["Si", 0.5006, 0.251, 0.3284], ["Ge", 0.7431, 0.0006, 0.3267], ["Si", 0.5091, 0.7539, 0.33], ["Ge", 0.7449, 0.5039, 0.3274], ["Si", 0.1223, 0.125, 0.2855], ["Ge", 0.3778, 0.375, 0.2855], ["Si", 0.1223, 0.625, 0.2855], ["Ge", 0.3778, 0.875, 0.2855], ["Si", 0.6223, 0.125, 0.2855], ["Ge", 0.8778, 0.375, 0.2855], ["Si", 0.6223, 0.625, 0.2855], ["Ge", 0.8778, 0.875, 0.2855], ["Si", 0.0027, 0.0, 0.2447], ["Ge", 0.2472, 0.25, 0.2447], ["Si", 0.0027, 0.5, 0.2447], ["Ge", 0.2472, 0.75, 0.2447], ["Si", 0.5027, 0.0, 0.2447], ["Ge", 0.7472, 0.25, 0.2447], ["Si", 0.5027, 0.5, 0.2447], ["Ge", 0.7472, 0.75, 0.2447], ["Si", 0.1223, 0.375, 0.2039], ["Ge", 0.3778, 0.125, 0.2039], ["Si", 0.1223, 0.875, 0.2039], ["Ge", 0.3778, 0.625, 0.2039], ["Si", 0.6223, 0.375, 0.2039], ["Ge", 0.8778, 0.125, 0.2039], ["Si", 0.6223, 0.875, 0.2039], ["Ge", 0.8778, 0.625, 0.2039], ["Si", 0.0027, 0.25, 0.1631], ["Ge", 0.2472, 0.0, 0.1631], ["Si", 0.0027, 0.75, 0.1631], ["Ge", 0.2472, 0.5, 0.1631], ["Si", 0.5027, 0.25, 0.1631], ["Ge", 0.7472, 0.0, 0.1631], ["Si", 0.5027, 0.75, 0.1631], ["Ge", 0.7472, 0.5, 0.1631], ["Si", 0.1223, 0.125, 0.1224], ["Ge", 0.3778, 0.375, 0.1224], ["Si", 0.1223, 0.625, 0.1224], ["Ge", 0.3778, 0.875, 0.1224], ["Si", 0.6223, 0.125, 0.1224], ["Ge", 0.8778, 0.375, 0.1224], ["Si", 0.6223, 0.625, 0.1224], ["Ge", 0.8778, 0.875, 0.1224], ["Si", 0.0041, 0.0062, 0.079], ["Ge", 0.2428, 0.251, 0.0817], ["Si", 0.0023, 0.5014, 0.0809], ["Ge", 0.2395, 0.7502, 0.0793], ["Si", 0.4995, 0.0079, 0.0843], ["Ge", 0.7465, 0.2577, 0.0768], ["Si", 0.5009, 0.5016, 0.0826], ["Ge", 0.7497, 0.7504, 0.0837], ["Si", 0.1023, 0.3588, 0.0418], ["Ge", 0.3813, 0.1295, 0.0424], ["Si", 0.1164, 0.8796, 0.0357], ["Ge", 0.371, 0.615, 0.0418], ["Si", 0.6146, 0.394, 0.0364], ["Ge", 0.8967, 0.146, 0.0354], ["Si", 0.6239, 0.8838, 0.0483], ["Ge", 0.8802, 0.637, 0.0403], ["Si", 0.9874, 0.2376, 0.9762], ["Ge", 0.29, 0.9713, 0.0014], ["Si", 0.9669, 0.7815, 0.995], ["Ge", 0.2503, 0.4658, 0.0035], ["Si", 0.4741, 0.2762, 0.0007], ["Ge", 0.763, 0.9894, 0.0045], ["Si", 0.4944, 0.7618, 0.0125], ["Ge", 0.7088, 0.5725, 0.9985], ["O", 0.1574, 0.878, 0.7275], ["Hf", 0.7554, 0.661, 0.8572], ["O", 0.8224, 0.4868, 0.8298], ["O", 0.8429, 0.8577, 0.9828], ["Hf", 0.6499, 0.5977, 0.7068], ["O", 0.9992, 0.8854, 0.7937], ["Hf", 0.6752, 0.1878, 0.9266], ["O", 0.3347, 0.749, 0.6715], ["O", 0.4875, 0.4344, 0.8568], ["Si", 0.8391, 0.6925, 0.496], ["O", 0.9013, 0.1712, 0.9424], ["Si", 0.5861, 0.0922, 0.6536], ["O", 0.6268, 0.1772, 0.5462], ["O", 0.7134, 0.7612, 0.6957], ["O", 0.9813, 0.6618, 0.4985], ["O", 0.5366, 0.4703, 0.517], ["Hf", 0.4903, 0.129, 0.514], ["O", 0.5999, 0.5707, 0.5841], ["O", 0.0424, 0.8585, 0.8694], ["Si", 0.3988, 0.1162, 0.7154], ["O", 0.7757, 0.1193, 0.8801], ["Hf", 0.7642, 0.3805, 0.7866], ["O", 0.2992, 0.017, 0.952], ["O", 0.6498, 0.1949, 0.6267], ["O", 0.5136, 0.3461, 0.5833], ["Hf", 0.5952, 0.8691, 0.7906], ["Hf", 0.7811, 0.503, 0.614], ["Si", 0.2749, 0.5434, 0.6052], ["O", 0.6087, 0.9212, 0.7372], ["Si", 0.1729, 0.232, 0.696], ["O", 0.1161, 0.2951, 0.6578], ["O", 0.1133, 0.1186, 0.8941], ["Si", 0.4734, 0.5671, 0.874], ["Si", 0.3478, 0.7664, 0.823], ["O", 0.1742, 0.8974, 0.6492], ["Hf", 0.684, 0.121, 0.8297], ["O", 0.4239, 0.8125, 0.7857], ["O", 0.3399, 0.9967, 0.6956], ["O", 0.8047, 0.6662, 0.5963], ["O", 0.4955, 0.8813, 0.9171], ["O", 0.1993, 0.5229, 0.957], ["Hf", 0.2468, 0.1739, 0.9237], ["O", 0.1277, 0.6063, 0.4077], ["O", 0.7979, 0.1928, 0.7891], ["O", 0.9627, 0.3551, 0.8851], ["O", 0.1276, 0.0932, 0.6939], ["O", 0.75, 0.9689, 0.806], ["Si", 0.1979, 0.9637, 0.6916], ["O", 0.5886, 0.8809, 0.5832], ["O", 0.9619, 0.0623, 0.8363], ["Si", 0.4633, 0.95, 0.5902], ["Si", 0.5007, 0.2975, 0.8454], ["Hf", 0.1206, 0.591, 0.4726], ["O", 0.5369, 0.2132, 0.9634], ["O", 0.6069, 0.6139, 0.8851], ["O", 0.1593, 0.5552, 0.8829], ["O", 0.6096, 0.2926, 0.8121], ["O", 0.3579, 0.8569, 0.6005], ["Si", 0.7122, 0.9047, 0.7036], ["Hf", 0.8721, 0.4579, 0.927], ["O", 0.4776, 0.0434, 0.6262], ["Si", 0.6082, 0.5796, 0.4951], ["O", 0.4799, 0.5863, 0.7177], ["Si", 0.5024, 0.4801, 0.5643], ["O", 0.2179, 0.6797, 0.6089], ["O", 0.2173, 0.2687, 0.4527], ["O", 0.3843, 0.5568, 0.9115], ["O", 0.0192, 0.144, 0.7626], ["Hf", 0.6535, 0.836, 0.9354], ["O", 0.7491, 0.3579, 0.5809], ["O", 0.8357, 0.9579, 0.7231], ["O", 0.1873, 0.0061, 0.8211], ["O", 0.2053, 0.6098, 0.7418], ["O", 0.5691, 0.7038, 0.5148], ["O", 0.3176, 0.2319, 0.7005], ["O", 0.0021, 0.4726, 0.446], ["O", 0.1271, 0.2053, 0.969], ["O", 0.7333, 0.3524, 0.9249], ["O", 0.3789, 0.2357, 0.8316], ["O", 0.9273, 0.602, 0.8847], ["O", 0.5298, 0.1406, 0.6952], ["O", 0.912, 0.9126, 0.42], ["O", 0.255, 0.8185, 0.9132], ["Hf", 0.8906, 0.0264, 0.7724], ["O", 0.3497, 0.0624, 0.8866], ["Hf", 0.0162, 0.4863, 0.8422], ["O", 0.1263, 0.5164, 0.6788], ["O", 0.5001, 0.0357, 0.4621], ["Si", 0.6387, 0.2661, 0.5846], ["O", 0.3617, 0.3581, 0.9851], ["O", 0.419, 0.0212, 0.5509], ["O", 0.3489, 0.5083, 0.6444], ["O", 0.5968, 0.7075, 0.9801], ["O", 0.6884, 0.725, 0.8092], ["O", 0.2217, 0.736, 0.4572], ["O", 0.4107, 0.6472, 0.8409], ["Hf", 0.9542, 0.1757, 0.8832], ["O", 0.2434, 0.4718, 0.4896], ["Si", 0.3594, 0.9193, 0.9017], ["O", 0.9562, 0.3817, 0.9716], ["O", 0.5672, 0.2106, 0.8786], ["Si", 0.2691, 0.7976, 0.632], ["O", 0.8009, 0.7938, 0.5267], ["O", 0.68, 0.9853, 0.6652], ["O", 0.4052, 0.3996, 0.4363], ["O", 0.5372, 0.0182, 0.8225], ["Si", 0.0807, 0.4293, 0.6421], ["O", 0.2646, 0.3459, 0.9058], ["O", 0.9756, 0.6788, 0.7305], ["Hf", 0.356, 0.0616, 0.8194], ["O", 0.647, 0.139, 0.4132], ["O", 0.2073, 0.7491, 0.8152], ["O", 0.0277, 0.7367, 0.9546], ["O", 0.3713, 0.8784, 0.8534], ["O", 0.7046, 0.4924, 0.7499], ["O", 0.5781, 0.5639, 0.4475], ["O", 0.7757, 0.5889, 0.9518], ["Si", 0.3161, 0.3565, 0.4733], ["Hf", 0.1052, 0.756, 0.7646], ["Hf", 0.1054, 0.7324, 0.9027], ["Si", 0.0367, 0.2828, 0.77], ["O", 0.6877, 0.5025, 0.6624], ["O", 0.0615, 0.3264, 0.8146], ["O", 0.3895, 0.1, 0.7626], ["O", 0.1333, 0.3205, 0.7349], ["O", 0.9401, 0.4493, 0.6363], ["O", 0.7909, 0.7308, 0.4523], ["O", 0.397, 0.8515, 0.9934], ["O", 0.3899, 0.2697, 0.5025], ["O", 0.6894, 0.0084, 0.9554], ["O", 0.098, 0.0912, 0.4194], ["O", 0.0433, 0.5756, 0.7947], ["O", 0.7533, 0.8082, 0.8908], ["O", 0.7549, 0.57, 0.5025], ["O", 0.3641, 0.5278, 0.5679], ["Hf", 0.6733, 0.7385, 0.5638], ["Si", 0.0591, 0.9519, 0.8331], ["Hf", 0.0447, 0.5233, 0.7326], ["O", 0.1571, 0.4566, 0.6024], ["Si", 0.2554, 0.487, 0.9142], ["Hf", 0.321, 0.592, 0.6947], ["O", 0.9278, 0.3784, 0.7554]]}, "structure_after_r2scan": {"lattice_angstrom": [[11.106, 0.0, 0.0], [0.0, 11.106, 0.0], [0.0, 0.0, 34.039]], "sites_fractional": [["Si", 0.9946, 0.0022, 0.3968], ["Ge", 0.1965, 0.2072, 0.4054], ["Si", 0.0161, 0.5016, 0.4006], ["Ge", 0.2291, 0.7333, 0.4068], ["Si", 0.5313, 0.035, 0.4156], ["Ge", 0.7507, 0.2507, 0.4211], ["Si", 0.4993, 0.4755, 0.415], ["Ge", 0.7991, 0.7906, 0.4085], ["Si", 0.1163, 0.3614, 0.3622], ["Ge", 0.3762, 0.12, 0.372], ["Si", 0.123, 0.8717, 0.3621], ["Ge", 0.3893, 0.6177, 0.3713], ["Si", 0.6259, 0.3695, 0.3688], ["Ge", 0.8622, 0.1434, 0.3647], ["Si", 0.6238, 0.8806, 0.374], ["Ge", 0.8767, 0.6267, 0.3661], ["Si", 0.9964, 0.2441, 0.3231], ["Ge", 0.2528, 0.0012, 0.3266], ["Si", 0.0014, 0.745, 0.3247], ["Ge", 0.2508, 0.4988, 0.3281], ["Si", 0.4997, 0.2486, 0.3288], ["Ge", 0.7431, 0.9997, 0.328], ["Si", 0.5075, 0.7506, 0.33], ["Ge", 0.7426, 0.4996, 0.3275], ["Si", 0.1223, 0.125, 0.2855], ["Ge", 0.3778, 0.375, 0.2855], ["Si", 0.1223, 0.625, 0.2855], ["Ge", 0.3778, 0.875, 0.2855], ["Si", 0.6223, 0.125, 0.2855], ["Ge", 0.8778, 0.375, 0.2855], ["Si", 0.6223, 0.625, 0.2855], ["Ge", 0.8778, 0.875, 0.2855], ["Si", 0.0027, 0.0, 0.2447], ["Ge", 0.2472, 0.25, 0.2447], ["Si", 0.0027, 0.5, 0.2447], ["Ge", 0.2472, 0.75, 0.2447], ["Si", 0.5027, 0.0, 0.2447], ["Ge", 0.7472, 0.25, 0.2447], ["Si", 0.5027, 0.5, 0.2447], ["Ge", 0.7472, 0.75, 0.2447], ["Si", 0.1223, 0.375, 0.2039], ["Ge", 0.3778, 0.125, 0.2039], ["Si", 0.1223, 0.875, 0.2039], ["Ge", 0.3778, 0.625, 0.2039], ["Si", 0.6223, 0.375, 0.2039], ["Ge", 0.8778, 0.125, 0.2039], ["Si", 0.6223, 0.875, 0.2039], ["Ge", 0.8778, 0.625, 0.2039], ["Si", 0.0027, 0.25, 0.1631], ["Ge", 0.2472, 0.0, 0.1631], ["Si", 0.0027, 0.75, 0.1631], ["Ge", 0.2472, 0.5, 0.1631], ["Si", 0.5027, 0.25, 0.1631], ["Ge", 0.7472, 0.0, 0.1631], ["Si", 0.5027, 0.75, 0.1631], ["Ge", 0.7472, 0.5, 0.1631], ["Si", 0.1223, 0.125, 0.1224], ["Ge", 0.3778, 0.375, 0.1224], ["Si", 0.1223, 0.625, 0.1224], ["Ge", 0.3778, 0.875, 0.1224], ["Si", 0.6223, 0.125, 0.1224], ["Ge", 0.8778, 0.375, 0.1224], ["Si", 0.6223, 0.625, 0.1224], ["Ge", 0.8778, 0.875, 0.1224], ["Si", 0.0026, 0.0049, 0.0786], ["Ge", 0.2451, 0.2497, 0.0827], ["Si", 0.0051, 0.4967, 0.0809], ["Ge", 0.2408, 0.7467, 0.0802], ["Si", 0.5035, 0.0035, 0.0849], ["Ge", 0.7475, 0.2559, 0.0771], ["Si", 0.4979, 0.5027, 0.0826], ["Ge", 0.7518, 0.7475, 0.0837], ["Si", 0.0949, 0.3434, 0.0422], ["Ge", 0.3848, 0.126, 0.0442], ["Si", 0.1166, 0.8731, 0.0371], ["Ge", 0.362, 0.6067, 0.0405], ["Si", 0.611, 0.3888, 0.0378], ["Ge", 0.8887, 0.1395, 0.0339], ["Si", 0.6188, 0.8725, 0.0479], ["Ge", 0.8803, 0.6295, 0.0401], ["Si", 0.9546, 0.2198, 0.9718], ["Ge", 0.2893, 0.9682, 0.0057], ["Si", 0.9675, 0.7735, 0.9963], ["Ge", 0.2444, 0.446, 0.0039], ["Si", 0.4773, 0.2683, 0.001], ["Ge", 0.7515, 0.9757, 0.0021], ["Si", 0.4864, 0.7546, 0.0129], ["Ge", 0.7073, 0.5613, 0.9995], ["O", 0.1306, 0.8451, 0.7204], ["Hf", 0.7356, 0.6327, 0.8552], ["O", 0.8094, 0.4564, 0.8282], ["O", 0.849, 0.8538, 0.9843], ["Hf", 0.6328, 0.5591, 0.7061], ["O", 0.9789, 0.8442, 0.7903], ["Hf", 0.6732, 0.1689, 0.9238], ["O", 0.3203, 0.7213, 0.6667], ["O", 0.4731, 0.3946, 0.8605], ["Si", 0.835, 0.6775, 0.4972], ["O", 0.8666, 0.1585, 0.9377], ["Si", 0.5634, 0.0579, 0.6509], ["O", 0.6184, 0.1482, 0.5442], ["O", 0.6909, 0.7233, 0.6933], ["O", 0.9782, 0.6505, 0.4995], ["O", 0.5369, 0.4445, 0.5156], ["Hf", 0.4773, 0.1105, 0.5128], ["O", 0.5893, 0.5409, 0.5836], ["O", 0.029, 0.8213, 0.8661], ["Si", 0.3764, 0.0839, 0.7125], ["O", 0.7648, 0.1042, 0.8738], ["Hf", 0.7439, 0.3457, 0.7863], ["O", 0.2791, 0.03, 0.9592], ["O", 0.6314, 0.1587, 0.6246], ["O", 0.5043, 0.3158, 0.5811], ["Hf", 0.5713, 0.8321, 0.7875], ["Hf", 0.7669, 0.4752, 0.6137], ["Si", 0.2648, 0.5086, 0.6022], ["O", 0.5859, 0.8853, 0.7345], ["Si", 0.1486, 0.197, 0.6953], ["O", 0.0892, 0.2643, 0.6585], ["O", 0.0815, 0.0816, 0.8917], ["Si", 0.4532, 0.5317, 0.8726], ["Si", 0.328, 0.7176, 0.8169], ["O", 0.1577, 0.8662, 0.6432], ["Hf", 0.6604, 0.0849, 0.8269], ["O", 0.4083, 0.7576, 0.78], ["O", 0.3175, 0.9647, 0.6928], ["O", 0.7886, 0.6418, 0.5991], ["O", 0.4783, 0.8476, 0.9115], ["O", 0.1856, 0.4956, 0.9572], ["Hf", 0.2163, 0.144, 0.921], ["O", 0.1237, 0.6037, 0.4083], ["O", 0.772, 0.1536, 0.7858], ["O", 0.9615, 0.3343, 0.8881], ["O", 0.1048, 0.0593, 0.6898], ["O", 0.7252, 0.9311, 0.8044], ["Si", 0.177, 0.9318, 0.6857], ["O", 0.5714, 0.8555, 0.5823], ["O", 0.9412, 0.0201, 0.8316], ["Si", 0.444, 0.9222, 0.5868], ["Si", 0.4821, 0.2603, 0.8464], ["Hf", 0.1187, 0.5835, 0.4728], ["O", 0.5542, 0.2052, 0.9665], ["O", 0.5849, 0.5871, 0.8815], ["O", 0.1414, 0.5273, 0.8836], ["O", 0.589, 0.2594, 0.8121], ["O", 0.339, 0.8254, 0.5944], ["Si", 0.6886, 0.8668, 0.7005], ["Hf", 0.8503, 0.4367, 0.925], ["O", 0.4521, 0.0115, 0.6244], ["Si", 0.6061, 0.5576, 0.4948], ["O", 0.4624, 0.5488, 0.7146], ["Si", 0.4951, 0.4501, 0.5622], ["O", 0.2041, 0.6439, 0.6052], ["O", 0.2096, 0.2628, 0.4528], ["O", 0.3664, 0.5294, 0.9107], ["O", 0.9904, 0.1009, 0.7579], ["Hf", 0.6349, 0.8129, 0.9332], ["O", 0.7398, 0.3259, 0.5817], ["O", 0.8131, 0.9163, 0.7201], ["O", 0.1672, 0.9687, 0.8167], ["O", 0.1926, 0.585, 0.7381], ["O", 0.5618, 0.6785, 0.5153], ["O", 0.2933, 0.2, 0.6991], ["O", 0.0011, 0.4656, 0.4459], ["O", 0.0935, 0.1961, 0.9622], ["O", 0.7116, 0.3392, 0.9148], ["O", 0.3587, 0.2014, 0.8317], ["O", 0.9113, 0.579, 0.8821], ["O", 0.5074, 0.1082, 0.6925], ["O", 0.9058, 0.9102, 0.42], ["O", 0.2405, 0.7887, 0.9114], ["Hf", 0.8643, 0.9834, 0.77], ["O", 0.3194, 0.017, 0.8843], ["Hf", 0.9969, 0.4516, 0.8434], ["O", 0.1202, 0.4805, 0.6782], ["O", 0.4921, 0.0222, 0.4609], ["Si", 0.6288, 0.2346, 0.5832], ["O", 0.3618, 0.3454, 0.9852], ["O", 0.4039, 0.9992, 0.5482], ["O", 0.3402, 0.4783, 0.6413], ["O", 0.5895, 0.6953, 0.9811], ["O", 0.6694, 0.6926, 0.8071], ["O", 0.2186, 0.7311, 0.458], ["O", 0.3835, 0.5983, 0.8373], ["Hf", 0.9415, 0.1568, 0.8716], ["O", 0.2452, 0.4657, 0.4883], ["Si", 0.3451, 0.8747, 0.893], ["O", 0.9175, 0.3633, 0.9724], ["O", 0.5476, 0.1685, 0.878], ["Si", 0.2534, 0.7658, 0.6267], ["O", 0.7918, 0.772, 0.5295], ["O", 0.6548, 0.9492, 0.6628], ["O", 0.4037, 0.3849, 0.4354], ["O", 0.511, 0.9809, 0.819], ["Si", 0.068, 0.3994, 0.6409], ["O", 0.2479, 0.3171, 0.9053], ["O", 0.9558, 0.6266, 0.7369], ["Hf", 0.3342, 0.0306, 0.8163], ["O", 0.6344, 0.1349, 0.4121], ["O", 0.1864, 0.7112, 0.8096], ["O", 0.0206, 0.7199, 0.9556], ["O", 0.3542, 0.8323, 0.8466], ["O", 0.6803, 0.4582, 0.7514], ["O", 0.5777, 0.5476, 0.4471], ["O", 0.7626, 0.5721, 0.9512], ["Si", 0.3127, 0.3463, 0.4726], ["Hf", 0.0904, 0.7258, 0.7585], ["Hf", 0.0877, 0.7023, 0.9027], ["Si", 0.0022, 0.2376, 0.7696], ["O", 0.677, 0.4628, 0.6626], ["O", 0.0036, 0.2628, 0.8179], ["O", 0.3672, 0.0676, 0.7598], ["O", 0.1098, 0.277, 0.7369], ["O", 0.9294, 0.4286, 0.6348], ["O", 0.7899, 0.7243, 0.4541], ["O", 0.3974, 0.8511, 0.9921], ["O", 0.3831, 0.2562, 0.5019], ["O", 0.677, 0.9817, 0.9517], ["O", 0.0915, 0.089, 0.4185], ["O", 0.063, 0.488, 0.793], ["O", 0.7354, 0.7787, 0.8891], ["O", 0.753, 0.5521, 0.5018], ["O", 0.355, 0.4943, 0.5651], ["Hf", 0.6622, 0.7141, 0.5649], ["Si", 0.04, 0.9125, 0.8293], ["Hf", 0.0409, 0.4772, 0.7338], ["O", 0.1482, 0.4191, 0.6014], ["Si", 0.2381, 0.4582, 0.9143], ["Hf", 0.3065, 0.5646, 0.6905], ["O", 0.9037, 0.3391, 0.754]]}, "definitions": "The barrier for holes is the channel's valence edge less the insulator's, and that for electrons is the insulator's conduction edge less the channel's. By our own rule, the glass's valence edge passes over one filled level for every 20 anions, which in oxides usually puts it 0.2 to 0.7 eV under the highest, and with nitrogen can put it further. Its conduction edge passes over up to as many empty levels that are spread over fewer than ten atoms.", "run_times": ["r²SCAN and HSE06 on the channel's crystal in our DFT code (8 atoms): 40 s on 16 vCPUs (AMD EPYC).", "melt, quench and vibrations of the glass with PET-MAD, 6 runs (108 atoms): 848 to 2,033 s each on 4 vCPUs (AMD EPYC, Intel Xeon).", "r²SCAN relaxation of the glass in our DFT code, 6 runs (108 atoms): 125 to 521 s each on 16 vCPUs (AMD EPYC, Intel Xeon).", "levels of the glass in our DFT code, once with HSE06 and twice with dielectric-dependent PBE0, 6 runs (108 atoms): 339 to 556 s each on 16 vCPUs (AMD EPYC).", "melt and quench of the insulator on the channel with PET-MAD, 10 runs (230 atoms): 612 to 1,210 s each on 16 vCPUs (AMD EPYC, Intel Xeon).", "r²SCAN relaxation of the stack in our DFT code, 10 runs (230 atoms): 181 to 719 s each on 16 vCPUs (AMD EPYC, Intel Xeon)."]}